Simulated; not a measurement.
{"formula": "Li4(OH)3Cl", "space_group": "P2_1/m", "property": "Seebeck coefficient against doping and temperature", "of": {"carriers": "holes"}, "method": {"name": "Boltzmann equation at a constant relaxation time, on HSE06's bands with spin–orbit coupling, as our own script fitted them to its levels and r²SCAN's", "program": "The DFT code and BoltzTraP2 26.3.1", "known_error": "In our only tests with gaps over 1 eV in r²SCAN, on three oxides and TiCoSb, whose gaps reach 2.2 eV, it fell short of all 14 measured coefficients, typically by a third."}, "notes": ["BoltzTraP2 interpolated the bands from 133 k-points that symmetry leaves distinct, and misses further points near the edges by about 1 meV.", "Each mass is that of one parabolic band with as many holes and the same conductivity or Seebeck coefficient.", "The values without an axis are for grains of all orientations side by side. In so low a symmetry the axes are the conductivity's principal ones, which are found anew at each doping and temperature.", "While one sign of carrier conducts, the coefficient depends on how the relaxation time changes with energy, and not on its length. The second set of values has scattering in proportion to the density of states, which in doped crystals missed measurements by more, nearly always falling short, and sometimes had the wrong sign.", "Doping only moves the Fermi level in the static crystal's bands, which is crude at 10²¹ per cm³. Phonon drag and polarons are left out, and whether the crystal can be so doped or so heated isn't calculated.", "The remaining notes are on the crystal's structure and ground state.", "The gap in r²SCAN is typically 20 to 30% too narrow, by our tests."], "caution": "Some of these results are doubtful; see the notes after them.", "values": {"net_doping_per_cm3": [1e+18, 1e+19, 1e+20, 1e+21], "seebeck_coefficient_microvolt_per_K": {"300 K": [755, 557, 362, 186], "600 K": [847, 649, 451, 256], "900 K": [884, 686, 488, 290]}, "seebeck_coefficient_with_scattering_by_density_of_states_microvolt_per_K": {"300 K": [658, 460, 266, 100], "600 K": [791, 593, 396, 210], "900 K": [854, 655, 458, 264]}, "seebeck_coefficient_by_axis_microvolt_per_K": {"best conducting": {"300 K": [725, 527, 331, 220], "600 K": [864, 666, 468, 270], "900 K": [888, 690, 492, 292]}, "second": {"300 K": [787, 589, 394, 153], "600 K": [817, 619, 421, 227], "900 K": [862, 664, 466, 269]}, "third": {"300 K": [761, 563, 366, 182], "600 K": [858, 660, 462, 269], "900 K": [906, 707, 509, 313]}}, "conductivity_over_relaxation_time_1e18_per_ohm_m_s": {"300 K": [0.0028, 0.028, 0.27, 2.3], "600 K": [0.0018, 0.018, 0.18, 1.7], "900 K": [0.0014, 0.014, 0.14, 1.3]}, "conductivity_over_relaxation_time_by_axis_1e18_per_ohm_m_s": {"best conducting": {"300 K": [0.0037, 0.036, 0.35, 2.9], "600 K": [0.0025, 0.025, 0.25, 2.4], "900 K": [0.002, 0.02, 0.2, 2.0]}, "second": {"300 K": [0.0031, 0.031, 0.31, 2.7], "600 K": [0.0018, 0.018, 0.18, 1.6], "900 K": [0.0013, 0.013, 0.12, 1.2]}, "third": {"300 K": [0.0015, 0.015, 0.15, 1.3], "600 K": [0.001, 0.01, 0.1, 0.96], "900 K": [0.00086, 0.0086, 0.086, 0.84]}}, "fermi_level_below_the_valence_band_top_eV": {"300 K": [-0.16, -0.1, -0.04, 0.02], "600 K": [-0.4, -0.28, -0.16, -0.03], "900 K": [-0.65, -0.47, -0.29, -0.11]}, "conductivity_mass_in_electron_masses": {"300 K": [10, 10, 10, 12], "600 K": [16, 16, 16, 17], "900 K": [20, 20, 20, 21]}, "seebeck_mass_in_electron_masses": {"300 K": [7.6, 7.6, 7.7, 8.5], "600 K": [7.7, 7.7, 7.7, 7.7], "900 K": [6.9, 6.9, 6.9, 6.7]}, "highest_power_factor_over_relaxation_time_1e10_W_per_m_K2_s": {"300 K": 7.9, "600 K": 11, "900 K": 11}, "doping_at_that_power_factor_per_cm3": {"300 K": 1e+21, "600 K": 1e+21, "900 K": 1e+21}, "seebeck_coefficient_at_that_power_factor_microvolt_per_K": {"300 K": 186, "600 K": 256, "900 K": 290}, "gap_of_these_bands_eV": 6.5}, "structure": {"cell": {"a": 5.345, "b": 7.342, "c": 6.177, "beta": 93.39}, "sites": [["Li", "2e", 0.0696, 0.25, 0.419], ["Li", "2e", 0.3933, 0.25, 0.1693], ["Li", "4f", 0.3516, 0.5162, 0.6435], ["O", "2e", 0.751, 0.25, 0.2483], ["O", "4f", 0.2864, 0.0499, 0.3443], ["H", "2e", 0.8361, 0.25, 0.115], ["H", "4f", 0.187, 0.5384, 0.2625], ["Cl", "2e", 0.1733, 0.25, 0.8207]], "relaxed_in": "r²SCAN", "starting_structure": "a calculated one from the Materials Project"}, "ground_state": {"method": "r²SCAN", "program": "dft", "energy_above_hull_meV_per_atom": 0, "magnetic_order": "none"}, "notes_on_the_results": {"notes": ["The holes are so heavy that they may hop rather than move in bands, which the calculation assumes.", "The bands are r²SCAN's, corrected by a fit to HSE06's own levels at 47 k-points. Near the edges the fit misses a point that is left out of it by about 4 meV, on average.", "The bands have a gap of 6.50 eV, against a gap of 5.38 eV in r²SCAN with spin–orbit coupling.", "Within 0.3 eV of their top, the valence bands have maxima at Γ (one valley), at Γ (one valley, 0.07 eV lower), at Γ (one valley, 0.09 eV lower) and at the zone-boundary point k = (0, 0.5, 0) (one valley, 0.25 eV lower). Here k is in the reciprocal axes of the conventional cell. Valleys with a barrier of under 15 meV between them count as one.", "The highest power factor is sought among the dopings of 10¹⁷ to 10²¹ per cm³ that give the coefficient the carriers' own sign, and leave the Fermi level within 0.5 eV of the gap. At 300, 600 and 900 K it is still rising at one of those limits."]}, "run_times": {"this_property": ["r²SCAN+SOC single point with band energies, 5 runs (22 atoms, 45 k-points): from 7 s (bands at 4 k-points) to 19 s (bands at 64 k-points) on 16 vCPUs (AMD EPYC), summing to 65 s.", "Gaussian-process model of a hybrid's correction to the bands, 3 runs: 1 to 2 s each on 4 vCPUs (AMD EPYC), summing to 5 s.", "HSE06+SOC single point with band energies, 2 runs (22 atoms, 24 k-points, light settings): 67 s (bands at 16 k-points) and 96 s (bands at 20 k-points) on 16 vCPUs (AMD EPYC).", "BoltzTraP2, band interpolation and Boltzmann transport (22 atoms, 15 bands, 133 irreducible k-points): 6 s on 4 vCPUs (AMD EPYC).", "BoltzTraP2, band interpolation and search for valleys (22 atoms, 15 bands, 133 irreducible k-points): 3 s on 4 vCPUs (AMD EPYC).", "Together these used 62 vCPU-minutes."]}}